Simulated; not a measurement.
{"title": "The residual resistivity of amorphous Ru72Si18O10", "composition, at.%": {"Ru": 72.1, "Si": 17.9, "O": 10.0}, "series": ["The residual resistivity of amorphous Ru–Si–O with Ru:Si about 4:1", "The residual resistivity of amorphous Ru–Si–O with about 10 at.% O"], "method": "The Kubo–Greenwood formula, summed by our own script on the levels and velocities of plane-wave PAW DFT in VASP 6.6.1, in r²SCAN, PBEsol and LDA, all on structures that PBEsol relaxed at 520 eV on 2×2×2 k-points. Each method has one self-consistent run on each cell, on 8 other inequivalent k-points, at 400 eV, with a Gaussian smearing of 0.1 eV and the PBE PAW datasets O, Si and Ru. The runs have no spin, and no moments were tried. A periodic cell conducts perfectly by itself, so each one's conductivity, as a mean over directions, was summed with an added scattering rate η of 0.1 to 0.5 eV (a Lorentzian's half width), and fitted to 1/(ρ + aη) + cη. The result is the cells' mean ρ, and the extrapolation is our own. The atoms are at rest, so it leaves out phonons, as well as grain boundaries, surfaces, spin–orbit coupling and localisation beyond the cell.", "structures found by": "Three glasses of 140 atoms in a cube were quenched on the learned potential PET-MAD-XS, which has no spin, with every mass set to 40 u. Each random packing was held at 4200 K for 4 ps, cooled to 1260 K at a fixed volume, in 20 ps, and then further at zero pressure. The learned potential PET-MAD relaxed its atoms, and PBEsol then relaxed those and its volume. That is a far faster quench than any real one, and a deposited film may be less dense, differently ordered, partly crystalline or of several phases.", "our tests": "We haven't tested the size of the glass's cell, or the speed of its quench.", "lab check": "This method missed its lab check on glasses. r²SCAN (or PBEsol, for one with moments) was off by a factor of 1.5 on average, where our limit for passing is 1.35, against the measured resistivities of 14 amorphous alloys of transition metals with Si, Al or N. It was too low for 12 of them, and sevenfold too low for the richest in Si. It also put two of Ti with Si in the wrong order, among three pairs that differ only in composition. All were of two elements, only one had N, and none had Cu, Ru, Rh, Ir, B, C, O or two transition metals.", "doubts": ["Some of these results are doubtful; see the notes after them."], "results": {"r²SCAN": {"the residual resistivity, in µΩ·cm": 150, "the same from each cell alone, µΩ·cm": [145, 150, 155], "the same from η of 0.2 to 0.6 eV, µΩ·cm": 147, "states at the Fermi level, per eV and atom": 0.76}, "PBEsol": {"the residual resistivity, in µΩ·cm": 145, "the same from each cell alone, µΩ·cm": [141, 144, 150], "the same from η of 0.2 to 0.6 eV, µΩ·cm": 142, "states at the Fermi level, per eV and atom": 0.81}, "LDA": {"the residual resistivity, in µΩ·cm": 144, "the same from each cell alone, µΩ·cm": [140, 143, 148], "the same from η of 0.2 to 0.6 eV, µΩ·cm": 141, "states at the Fermi level, per eV and atom": 0.82}}, "the methods' range, as % of their mean": 4, "the relaxed cells, in PBEsol": {"density, g/cm³": 9.99, "shortest and typical distance from an atom of the first element to the nearest of the second, Å": {"O–O": [2.31, 2.51], "O–Si": [1.57, 1.67], "O–Ru": [1.96, 2.14], "Si–Si": [2.5, 3.01], "Si–Ru": [2.26, 2.36], "Ru–Ru": [2.37, 2.51]}}, "the first cell": {"vectors, Å": [[12.335, 0.0, 0.0], [0.0, 12.335, 0.0], [0.0, 0.0, 12.335]], "atoms, Å": [["O", 4.23, 4.04, 8.63], ["O", 4.27, 2.53, 2.58], ["O", 6.61, 4.68, 6.3], ["O", 8.6, 3.2, 6.14], ["O", 4.77, 2.82, 6.18], ["O", 7.52, 11.52, 9.39], ["O", 6.69, 1.78, 10.77], ["O", 6.65, 2.78, 4.47], ["O", 2.39, 2.44, 5.19], ["O", 3.62, 5.2, 6.32], ["O", 5.78, 2.27, 8.5], ["O", 6.07, 0.28, 7.36], ["O", 4.97, 4.86, 4.29], ["O", 8.16, 1.49, 8.51], ["Si", 3.9, 7.84, 2.87], ["Si", 5.95, 7.4, 9.68], ["Si", 3.63, 10.07, 6.6], ["Si", 9.64, 9.54, 12.13], ["Si", 0.83, 11.34, 9.48], ["Si", 7.21, 2.04, 3.15], ["Si", 7.77, 8.36, 2.59], ["Si", 7.63, 0.03, 7.92], ["Si", 9.74, 3.6, 10.74], ["Si", 7.14, 2.57, 9.29], ["Si", 5.35, 11.07, 4.36], ["Si", 1.39, 1.58, 4.08], ["Si", 4.09, 1.05, 1.62], ["Si", 1.01, 3.17, 6.0], ["Si", 3.12, 3.57, 1.86], ["Si", 5.68, 3.77, 5.27], ["Si", 4.6, 11.59, 10.45], ["Si", 0.06, 9.29, 6.45], ["Si", 10.51, 2.17, 2.14], ["Si", 4.36, 2.57, 7.75], ["Si", 1.24, 5.45, 2.07], ["Si", 2.03, 5.48, 9.92], ["Si", 10.18, 2.7, 6.25], ["Si", 4.11, 6.17, 4.99], ["Si", 8.2, 4.56, 6.95], ["Ru", 7.48, 9.56, 4.71], ["Ru", 3.09, 11.62, 0.08], ["Ru", 0.82, 3.08, 2.12], ["Ru", 2.34, 1.46, 7.29], ["Ru", 11.99, 5.07, 10.4], ["Ru", 1.5, 11.24, 7.0], ["Ru", 1.0, 3.82, 8.33], ["Ru", 6.34, 5.17, 1.11], ["Ru", 7.48, 7.01, 5.0], ["Ru", 9.25, 10.81, 3.62], ["Ru", 4.69, 8.37, 7.88], ["Ru", 4.41, 8.83, 10.92], ["Ru", 6.09, 8.11, 0.52], ["Ru", 6.14, 12.22, 2.25], ["Ru", 10.21, 5.69, 8.93], ["Ru", 9.39, 6.63, 6.69], ["Ru", 11.18, 9.65, 2.61], ["Ru", 5.99, 2.6, 1.2], ["Ru", 2.06, 6.84, 4.03], ["Ru", 8.44, 3.38, 1.6], ["Ru", 2.44, 7.06, 11.88], ["Ru", 11.18, 10.01, 10.26], ["Ru", 4.34, 3.91, 12.06], ["Ru", 11.65, 7.05, 3.03], ["Ru", 1.4, 11.49, 4.18], ["Ru", 10.79, 8.06, 8.55], ["Ru", 2.48, 0.61, 10.06], ["Ru", 0.51, 2.59, 10.56], ["Ru", 7.38, 12.3, 4.54], ["Ru", 0.65, 11.52, 11.84], ["Ru", 12.21, 0.72, 6.04], ["Ru", 8.0, 10.49, 1.2], ["Ru", 11.42, 3.72, 0.09], ["Ru", 1.62, 5.52, 6.26], ["Ru", 4.18, 12.2, 7.92], ["Ru", 6.01, 6.75, 2.97], ["Ru", 1.93, 9.43, 11.19], ["Ru", 1.66, 0.53, 1.97], ["Ru", 8.03, 4.71, 9.29], ["Ru", 11.1, 0.45, 10.5], ["Ru", 9.53, 1.6, 12.19], ["Ru", 9.47, 5.42, 0.27], ["Ru", 11.57, 0.08, 2.86], ["Ru", 9.75, 7.75, 1.41], ["Ru", 9.89, 0.68, 4.74], ["Ru", 8.79, 0.52, 2.25], ["Ru", 8.9, 11.28, 6.35], ["Ru", 11.58, 2.65, 4.3], ["Ru", 5.6, 5.01, 9.84], ["Ru", 7.45, 6.37, 11.41], ["Ru", 0.21, 7.61, 10.56], ["Ru", 9.66, 7.99, 4.18], ["Ru", 0.22, 1.05, 8.46], ["Ru", 11.31, 10.88, 5.04], ["Ru", 1.25, 10.42, 1.81], ["Ru", 7.58, 8.99, 11.09], ["Ru", 3.61, 11.3, 2.66], ["Ru", 10.12, 0.96, 7.77], ["Ru", 10.93, 3.09, 8.76], ["Ru", 3.11, 9.46, 4.33], ["Ru", 11.98, 9.12, 0.29], ["Ru", 0.28, 4.94, 4.23], ["Ru", 3.83, 5.97, 8.12], ["Ru", 0.45, 6.51, 8.19], ["Ru", 0.69, 8.97, 4.18], ["Ru", 7.2, 0.55, 0.07], ["Ru", 10.68, 11.56, 0.58], ["Ru", 6.49, 6.43, 7.48], ["Ru", 5.72, 10.62, 0.06], ["Ru", 2.35, 2.03, 12.33], ["Ru", 1.47, 7.86, 1.68], ["Ru", 3.18, 10.29, 9.1], ["Ru", 2.19, 8.08, 6.52], ["Ru", 11.44, 4.75, 6.71], ["Ru", 9.94, 9.09, 6.44], ["Ru", 4.8, 6.35, 11.71], ["Ru", 11.97, 6.33, 0.44], ["Ru", 8.85, 11.52, 11.06], ["Ru", 9.96, 7.46, 11.01], ["Ru", 11.18, 11.06, 7.74], ["Ru", 3.59, 9.23, 0.91], ["Ru", 11.79, 7.07, 5.68], ["Ru", 7.35, 8.72, 7.08], ["Ru", 2.63, 7.75, 9.33], ["Ru", 12.09, 1.34, 0.45], ["Ru", 10.82, 4.57, 2.33], ["Ru", 4.74, 1.36, 11.57], ["Ru", 10.14, 5.5, 4.52], ["Ru", 1.63, 4.51, 12.11], ["Ru", 7.43, 3.64, 11.64], ["Ru", 0.78, 9.17, 8.63], ["Ru", 5.26, 8.21, 5.38], ["Ru", 3.63, 5.86, 1.57], ["Ru", 2.93, 3.14, 10.07], ["Ru", 5.66, 9.51, 2.63], ["Ru", 8.96, 10.06, 8.77], ["Ru", 6.07, 10.03, 9.3], ["Ru", 8.45, 5.86, 2.6], ["Ru", 8.33, 7.45, 9.05], ["Ru", 6.0, 10.77, 6.59], ["Ru", 3.48, 12.08, 5.42]]}, "notes_on_the_results": {"doubts": ["Its elements have begun to part, on the scale of the whole cell, so the value may depend on the cell's size."]}, "run_times": ["melting and quenching, on the learned potential PET-MAD-XS, 3 runs (140 atoms): 1,239 to 1,281 s each on 4 vCPUs (AMD EPYC).", "relaxations with the learned potential PET-MAD, and not DFT, 3 runs (140 atoms): 36 to 51 s each on 4 vCPUs (AMD EPYC).", "PBEsol relaxation, in VASP, 11 runs (140 atoms): 492 to 4,326 s each on 32 vCPUs (AMD EPYC, Intel Xeon).", "r²SCAN single point with optical matrix elements, in VASP, 3 runs (140 atoms): 994 to 2,058 s each on 32 vCPUs (AMD EPYC, Intel Xeon).", "PBEsol single point with optical matrix elements, in VASP, 3 runs (140 atoms): 973 to 2,515 s each on 32 vCPUs (AMD EPYC).", "LDA single point with optical matrix elements, in VASP, 3 runs (140 atoms): 576 to 1,228 s each on 32 vCPUs (AMD EPYC, Intel Xeon)."]}